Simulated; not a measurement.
{"material": "4 layers of WSi₂N₄, stacked as AbBcBbA CaAbAaC AbBcBbA BcCaCcB", "series": ["4 layers of WSi₂N₄: the stacking changes"], "method": "Plane-wave PAW DFT in VASP, with static nuclei and a dipole correction, for a free-standing stack. It's relaxed in r²SCAN+rVV10 at 550 eV and 15×15 k-points, and again in each of rev-vdW-DF2, optB86b-vdW and LDA, on that method's own lattice. The lattice is the lone layer's. HSE06-D3(BJ) gives single points on the r²SCAN+rVV10 structures, at 450 eV and 6×6 k-points. Levels are generalised Kohn–Sham ones, on the mesh and the lines of symmetry, or for HSE06 on its mesh and at the main method's edges and valleys. Spin–orbit coupling is left out unless it's named, and starts with spin were tried in r²SCAN+rVV10. Each layer's type of structure is assumed, and it may never have been made in that form. The stacking is chosen, and keeps its threefold symmetry. It needn't be the lowest. The FFT grids are set by hand, so that compared runs share them, and VASP warns wherever one is under its accurate size.", "definitions": "A stacking's letters are its planes' sites from the bottom, with capitals for the anions and a space between layers. Two layers are parallel if the sites run the same way from the first plane of each to its second. The binding energy is against the layers alone on the same lattice, per area of one interface, and a spacing is between the facing planes of atoms. The potential's step is the electrostatic potential in the vacuum above less that below, and so is positive where the dipole points up. An electron's vacuum level is that much higher below than above. The polarisation is the dipole per area, which is ε₀ times the step. The moved electrons are those that cross the middle of a gap as the layers are put together.", "known_errors": ["Against measurements, r²SCAN+rVV10's mean absolute error, as a share of their mean, is 16% for the steps of BN's and four dichalcogenides' parallel stacks of 2 to 6 layers (chiefly Wang et al., arXiv:2108.07659, and Cao et al., arXiv:2407.20303; 14 values, mostly too low; 18% in changes between like cases, with 13 of 16 the right way; mark met); 0.3% for hexagonal layers' lattice constants, against their bulk crystals' (11 values, mostly too high; 2.2% in changes between like cases, with 53 of 53 the right way; mark met); 1.6% for the distances between layers' middles, against their bulk crystals' (13 values, mostly too high; 3.4% in changes between like cases, with 67 of 67 the right way; mark met). The marks are our own, and were set beforehand.", "r²SCAN+rVV10's steps are 10% off measured ones in bilayers and 20% in thicker stacks, for BN and dichalcogenides. It puts MoS₂'s above those of WS₂, MoSe₂ and WSe₂, where the one study of all four puts it lowest.", "The LDA has no long-range dispersion. Its binding energies in an early sample of bilayers differ from r²SCAN+rVV10's by 34% (144 cases, mostly below, and 50% at worst).", "Band edges and gaps weren't checked against measurements. These methods' gaps, HSE06's included, are usually under a free layer's quasiparticle gap."], "layers": [{"layer": "WSi₂N₄", "structure": "of MoSi₂N₄'s type", "r²SCAN+rVV10": {"own_lattice_constant_A": 2.895, "strain_percent": 0.0, "size_of_its_own_step_V": 0.0}}], "each_layer_against_the_one_below": ["parallel", "parallel", "parallel"], "lattice_constant_A": {"r²SCAN+rVV10": 2.895, "rev-vdW-DF2": 2.909, "optB86b-vdW": 2.908, "LDA": 2.885}, "binding_energy_meV_per_A2": {"r²SCAN+rVV10": 27.65, "LDA": 9.83}, "spacings_from_the_bottom_A": {"r²SCAN+rVV10": [2.997, 2.993, 2.997], "rev-vdW-DF2": [2.996, 2.996, 2.997], "optB86b-vdW": [2.988, 2.989, 2.988], "LDA": [2.999, 2.997, 3.0]}, "potential's_step_mV": {"r²SCAN+rVV10": 134.1, "rev-vdW-DF2": 139.8, "optB86b-vdW": 141.1, "LDA": 140.6, "HSE06-D3(BJ)": 129.7}, "methods_agree_on_its_sign": "yes", "polarisation_pC_per_m": {"r²SCAN+rVV10": 1.187, "rev-vdW-DF2": 1.238, "optB86b-vdW": 1.249, "LDA": 1.245, "HSE06-D3(BJ)": 1.148}, "rise_of_the_mean_potential_at_the_atoms_from_each_layer_to_the_next_mV": {"r²SCAN+rVV10": [-124.0, 130.7, 127.5], "rev-vdW-DF2": [-132.2, 136.3, 135.6], "rev-vdW-DF2 with spin–orbit coupling": [-132.3, 136.4, 135.6], "optB86b-vdW": [-134.4, 137.7, 137.7], "LDA": [-132.5, 137.1, 135.9], "HSE06": [-119.9, 126.5, 123.1]}, "electrons_moved_up_across_each_gap_1e12_per_cm2": {"r²SCAN+rVV10": [2.67, -2.71, -2.67]}, "gap_eV": {"r²SCAN+rVV10": 1.962, "rev-vdW-DF2": 1.768, "rev-vdW-DF2 with spin–orbit coupling": 1.741, "optB86b-vdW": 1.769, "LDA": 1.755, "HSE06": 2.45}, "valence_and_conduction_edges_against_the_vacuum_above_eV": {"r²SCAN+rVV10": [-4.922, -2.96], "rev-vdW-DF2": [-5.044, -3.276], "rev-vdW-DF2 with spin–orbit coupling": [-5.06, -3.319], "optB86b-vdW": [-5.001, -3.233], "LDA": [-5.033, -3.278], "HSE06": [-5.274, -2.825]}, "their_places": {"r²SCAN+rVV10": ["Γ, with 6%, 87%, 7% and 0% on the layers from the bottom", "K, with 0%, 0%, 0% and 100% on the layers from the bottom"], "rev-vdW-DF2 with spin–orbit coupling": ["Γ, with 6%, 87%, 7% and 0% on the layers from the bottom", "K, with 0%, 0%, 0% and 100% on the layers from the bottom"], "HSE06": ["Γ, with 6%, 87%, 7% and 0% on the layers from the bottom", "K, with 0%, 0%, 0% and 100% on the layers from the bottom"]}, "r²SCAN+rVV10_structure": {"cell_A": [[2.5073, -1.4476, 0.0], [2.5073, 1.4476, 0.0], [0.0, 0.0, 52.0]], "fractional_positions": {"N": "0.0000 0.0000 0.1460; 0.3333 0.3333 0.1888; 0.3333 0.3333 0.2371; 0.0000 0.0000 0.2798; 0.6667 0.6667 0.3375; 0.0000 0.0000 0.3802; 0.0000 0.0000 0.4285; 0.6667 0.6667 0.4712; 0.0000 0.0000 0.5288; 0.3333 0.3333 0.5715; 0.3333 0.3333 0.6198; 0.0000 0.0000 0.6625; 0.3333 0.3333 0.7202; 0.6667 0.6667 0.7629; 0.6667 0.6667 0.8112; 0.3333 0.3333 0.8540", "Si": "0.3333 0.3333 0.1554; 0.3333 0.3333 0.2704; 0.0000 0.0000 0.3469; 0.0000 0.0000 0.4618; 0.3333 0.3333 0.5382; 0.3333 0.3333 0.6531; 0.6667 0.6667 0.7296; 0.6667 0.6667 0.8446", "W": "0.6667 0.6667 0.2129; 0.3333 0.3333 0.4043; 0.6667 0.6667 0.5957; 0.0000 0.0000 0.7871"}}, "run_times": ["r²SCAN+rVV10 relaxation in VASP, 3 runs (7 atoms): 164 to 227 s each on 16 vCPUs (AMD EPYC).", "r²SCAN+rVV10 relaxation in VASP (28 atoms): 2,018 s on 32 vCPUs (AMD EPYC).", "r²SCAN+rVV10 single point and bands in VASP (28 atoms): 1,636 s on 32 vCPUs (Intel Xeon).", "rev-vdW-DF2 relaxation in VASP (7 atoms): 322 s on 8 vCPUs (AMD EPYC).", "rev-vdW-DF2 relaxation in VASP (28 atoms): 1,579 s on 32 vCPUs (Intel Xeon).", "rev-vdW-DF2 relaxation in VASP (7 atoms): 99 s on 16 vCPUs (AMD EPYC).", "rev-vdW-DF2 single point and bands in VASP (28 atoms): 500 s on 32 vCPUs (AMD EPYC).", "rev-vdW-DF2 single point and bands with spin–orbit coupling in VASP (28 atoms): 3,603 s on 32 vCPUs (AMD EPYC).", "optB86b-vdW relaxation in VASP (7 atoms): 283 s on 8 vCPUs (AMD EPYC).", "optB86b-vdW relaxation in VASP (28 atoms): 2,206 s on 32 vCPUs (Intel Xeon).", "optB86b-vdW relaxation in VASP (7 atoms): 72 s on 16 vCPUs (AMD EPYC).", "optB86b-vdW single point and bands in VASP (28 atoms): 519 s on 32 vCPUs (Intel Xeon).", "LDA relaxation in VASP (7 atoms): 152 s on 8 vCPUs (AMD EPYC).", "LDA relaxation in VASP (28 atoms): 886 s on 32 vCPUs (Intel Xeon).", "LDA relaxation in VASP (7 atoms): 54 s on 16 vCPUs (AMD EPYC).", "LDA single point and bands in VASP (28 atoms): 490 s on 32 vCPUs (Intel Xeon).", "r²SCAN+rVV10 single points with spin in VASP (28 atoms): 2,623 s on 32 vCPUs (AMD EPYC).", "r²SCAN+rVV10 single points of the layers, together and alone, in VASP (28 atoms): 692 s on 32 vCPUs (AMD EPYC).", "HSE06-D3(BJ) single point in VASP (28 atoms): 2,893 s on 32 vCPUs (AMD EPYC)."]}